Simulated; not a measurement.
{"formula": "AgMgVCl6", "space_group": "P-31c", "property": "magnetic ground state among collinear orders", "method": {"name": "r²SCAN+U (U = 1 eV on V)", "program": "dft", "known_error": "On oxides and halides with a U in our tests, it told rightly whether a magnet has a net moment or is an antiferromagnet in 158 of 184, missed measured ordered moments by 0.3 μB on average, and gave an order to 10 of 11 that really have none. Its competing phases and elements may have used any of our builds. Put on one zero, their energies agreed within 0.13 meV per atom in nine of ten, but about one magnetic run in fifty ended in another state."}, "notes": ["The moments are spins alone, and a site's is that within a sphere whose radius is about 0.4 of its atom's shortest bond.", "In our tests on five chlorides and bromides, the gap in r²SCAN with a U was up to 1.5 eV too narrow.", "The nearest spins form triangles, whose three spins can't all be opposed. So a non-collinear order, which this search leaves out, may be lower."], "caution": "Some of these results are doubtful; see the notes after them.", "structure": {"cell": {"a": 6.298, "c": 11.859}, "sites": [["Ag", "2b", 0, 0, 0], ["Mg", "2c", "1/3", "2/3", 0.25], ["V", "2d", "2/3", "1/3", 0.25], ["Cl", "12i", 0.0119, 0.3621, 0.6349]], "relaxed_in": "r²SCAN+U (U = 1 eV on V)", "starting_structure": "a calculated one from the Alexandria database"}, "values": {"magnetic_order": "antiferromagnetic", "kind_of_order_is_decided_in_this_method": false, "net_moment_μB_per_formula_unit": 0.0, "site_moments_μB": {"V": [1.76, -1.76]}, "list_of_orders": [{"order": "the ground state's order (spins opposed in 2/3 of the V–V pairs at 6.30 Å and 1/3 at 6.96 Å)", "energy_meV_per_magnetic_atom": -0.3}, {"order": "spins opposed in 2/3 of the V–V pairs at 6.30 Å and half at 6.96 Å", "energy_meV_per_magnetic_atom": -0.2}, {"order": "spins opposed in 2/3 of the V–V pairs at 6.30 Å and 2/3 at 6.96 Å", "energy_meV_per_magnetic_atom": -0.1}, {"order": "parallel spins", "energy_meV_per_magnetic_atom": 0}]}, "ground_state": {"method": "r²SCAN+U", "program": "dft", "energy_above_hull_meV_per_atom": 8}, "notes_on_the_results": {"notes": ["By their coarse meshes of k-points, the list's energies can be several meV off.", "The lowest orders that were compared lie within 1 meV per magnetic atom of each other, so in this method the crystal would order only below about 10 K, if at all, unless other pairs of spins couple more strongly.", "The magnetic order is undecided, since the lowest states are too close to rank with confidence. One of them has a net moment of 2.0 μB per formula unit, and the values are for another. Spins are opposed in 2/3 of the V–V pairs at 6.30 Å and in 1/3 at 6.96 Å. The spins form (100) layers 1.8 to 3.6 Å apart, two up and two down. With its spins parallel, the net moment is 2.00 μB per formula unit, which counts the spin outside the spheres too.", "This is the lowest state found from seven collinear starts. The list's distances and energies, per V, are from rougher runs with fewer k-points, on the structure relaxed from parallel spins. With the full k-points, and relaxed only where that promised a gain, this state lies 0.3 meV per V below parallel spins. Relaxing this order promised next to no gain, so its structure is the one to which the parallel start relaxed. The gap depends on the order: in r²SCAN+U and on the same k-points, another state, with a net moment of 2.0 μB per formula unit, has a gap that is 0.18 eV narrower. The list leaves out further states, from +0.3 up.", "The electrons with a U may settle in several states, and this is the lowest that a search found in this cell."]}}